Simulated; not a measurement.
{"formula": "Dy2ZnS4", "space_group": "Pnma", "property": "point defect", "of": {"defect": "N on S's site", "site": ["S", "4c", 0.4098, 0.25, 0.2731]}, "method": {"name": "r²SCAN supercell at one k-point, searched from several starting structures in PBEsol, corrected for its size, and set against HSE06's band edges", "program": "VASP 6.6.1, with our DFT code for the band edges and the permittivity, and pydefect 0.10.1 for the correction", "known_error": "Twenty-four acceptors' levels were 0.26 eV from measured ones on average, and mostly too deep; formation energies were 0.5 eV off for Schottky and Frenkel pairs, nearly all in halides, and a like calculation of neutral oxygen vacancies was 0.8 eV off."}, "notes": ["Aligned by the mean electrostatic potential, HSE06's valence-band top lies 0.38 eV below r²SCAN's, and its conduction-band bottom 0.19 eV above r²SCAN's, whose gap is 2.75 eV with the supercell's settings. The 4f electrons of Dy are held in the core, so any band edge, level or trapping that they would bring is left out. Unless it is said below, a deep level stays put while those edges move, so its depth changes by that edge's shift.", "The remaining notes are on the crystal's structure and ground state.", "Dy is calculated as trivalent, with its 4f electrons held in the core, so their moment and levels are left out. Its PAW file is pslibrary's, regenerated with an added f projector that was set by agreement with VASP.", "The gap in r²SCAN is usually too narrow, but the 4f levels that are left out, above all Pr's and Tb's, can really lie inside a wide gap, and make the real one narrower still."], "caution": "Some of these results are doubtful; see the notes after them.", "values": {"host_band_gap_eV": 3.32, "stable_charges": null, "transition_levels": [{"charges": "+2/+1", "above_valence_band_eV": null, "below_conduction_band_eV": null}, {"charges": "+1/-1", "above_valence_band_eV": null, "below_conduction_band_eV": null}], "formation_energy_with_fermi_level_at_valence_band_top_eV": {"+2": 1.73, "+1": null, "-1": 2.7}, "formation_energy_with_fermi_level_in_mid_gap_eV": 1.04, "growth_for_these_energies": {"favours_the_defect": "most", "chemical_potentials_from_elements_at_0_K_eV": {"N": -1.03, "S": -1.95}, "in_equilibrium_with": ["the phases into which the crystal would decompose, in its place", "N₂ gas at 1000 K and 1 bar", "solid Dy₂S₃ (structure by analogy)", "solid Dy₄N₂S₃ (structure by analogy)"]}, "unpaired_electrons": {"+2": 1, "+1": 0, "-1": 0}}, "structure": {"cell": {"a": 13.49, "b": 7.879, "c": 6.301}, "sites": [["Dy", "4a", 0, 0, 0], ["Dy", "4c", 0.2336, 0.25, 0.4939], ["Zn", "4c", 0.4081, 0.25, 0.911], ["S", "4c", 0.069, 0.25, 0.7419], ["S", "4c", 0.4098, 0.25, 0.2731], ["S", "8d", 0.1681, 0.5154, 0.2454]], "relaxed_in": "r²SCAN", "starting_structure": "a calculated one from the Materials Project"}, "ground_state": {"method": "r²SCAN", "program": "our DFT code", "energy_above_hull_meV_per_atom": 19, "magnetic_order_without_4f_moments": "none"}, "notes_on_the_results": {"notes": ["Charges from +3 to −1 were calculated, in a supercell of 56 atoms whose images lie 10.1 Å apart. There, at one mean-value k-point, away from Γ, VASP relaxed 20 defect structures with PBEsol, and then, with r²SCAN, the best at each charge that the defect held. A relaxation stops, often at its first step in the second functional, once it is predicted to gain under 4 meV more in the first or 8 meV in the second, and that gain is counted. One that runs out of steps may have up to 50 meV left. The size correction (after Kumagai and Oba) uses a static permittivity of 12.2 to 14.8 by axis. Of three sites it is on the one that is lowest at a charge of −1, by 0.01 and 0.32 eV in PBEsol. Its other charges were started only there, and on another site its levels may differ.", "At a charge of −1, it has 1 Zn at 1.99 Å and 3 Dy at 2.28 Å, where S had 1 Zn at 2.28 Å and 3 Dy at 2.72 to 2.75 Å, and lies 0.3 Å off the site. At a charge of +2, with one unpaired electron and 63% of the atoms' spin on one N, it has 1 S at 1.68 Å and 2 Dy at 2.27 Å, where S had 1 Zn at 2.28 Å and 3 Dy at 2.72 to 2.75 Å (of which 1 Dy is now 3.78 Å away and 1 Zn is now 4.34 Å away), and lies 1.9 Å off the site.", "At a charge of +1 it or the atoms near it can rearrange, but the best such structure that was found misses being stable by 0.36 eV where it comes nearest: it has 1 S at 1.80 Å and 3 Dy at 2.29 to 2.43 Å, where S had 1 Zn at 2.28 Å and 3 Dy at 2.72 to 2.75 Å (of which 1 Zn is now 3.91 Å away), and lies 1.3 Å off the site.", "These energies put the crystal 19 meV per atom above its competing phases of other formulas, which is within the functional's error, so it is taken as level with them, which narrows the chemical potentials' range or fixes them.", "The following capture's numbers are only for information, and aren't settled, since one of its two states is never stable. At a charge of 0 the defect can capture an electron from the conduction-band bottom, which frees 3.02 eV. The atoms then move, by 2.8 amu^½ Å in mass-weighted distance, and give 0.53 eV to phonons, so the emission peaks at 2.49 eV. Of that relaxation, 0.19 eV is the correction for the cell's size, mostly for the ions' polarisation beyond it. The motion and its forces are only those within the cell. By the forces that set off that motion, the phonons' mean energy is 30 meV, and so the Huang–Rhys factor is 18. That makes the band 0.30 eV wide at half its height in the cold, and 0.41 eV at 300 K. The two states' parabolas cross 2.9 eV up, which is the classical barrier to capture without light. Any error in HSE06's gap passes into these energies. This capture is at the level (0/−1), 0.30 eV above the valence-band top and 3.02 eV below the conduction-band bottom. That isn't among the levels above, since the state at a charge of 0 misses being stable by 0.02 eV where it comes nearest. In that state the hole traps itself. 43% of its orbital is on one N, with 22% in all on two Dy nearby. The N's bond to Zn, of 1.99 Å, hardly changes, and its 3 bonds to Dy, of 2.28 Å, lengthen by between 0.10 and 0.18 Å.", "The closed shell at a charge of +1 came out unstable beside a stable open one, from whose structure it wasn't started. So a lower form or spin of it may have been missed, and its energy and levels aren't settled.", "These numbers aren't settled, and are only for information. The charges that came out stable are +2 and −1. With the Fermi level at the valence-band top, the formation energy came out at 2.41 eV at a charge of +1. Counted from the valence-band top, the runs put the level (+2/−1) at 0.33 eV.", "With the Fermi level at the valence-band top, the formation energy is 2.40 eV at a charge of 0. By these runs that charge is never stable.", "N₂ is taken as no richer than at 1000 K and 1 bar, and all else is at 0 K. With the Fermi level less than 0.62 eV below the conduction-band bottom its energy is below zero, so it would form until it had pushed the Fermi level back.", "Only the nearest neighbours are listed, so longer bonds may be left out. HSE06 often makes so wide a gap too narrow, by a few tenths of an eV or, in the widest, by over 2 eV, so levels may lie further from one edge or both than is given, and one just inside the true gap may be missed. The edges' error also passes into the formation energies of charged states, and of those with a shallow or localised carrier.", "The remaining notes are on the crystal's structure and ground state.", "Learned potentials relaxed some other structures of this formula and put them higher, and DFT didn't calculate them, so one may still be lower."]}, "run_times": {"this_property": ["Our DFT code, r²SCAN single point (28 atoms, 18 k-points): 33 s on 4 vCPUs (Intel Xeon).", "Our DFT code, HSE06 single point (28 atoms, 18 k-points): 2.7 min on 32 vCPUs (Intel Xeon).", "Our DFT code, r²SCAN single point with band energies (28 atoms, 32 k-points, bands at 4 k-points): 10 s on 16 vCPUs (AMD EPYC).", "Our DFT code, r²SCAN DFPT Γ-point phonons, permittivity and Born charges with their ground state (28 atoms, 24 k-points, 192-point k-mesh for the field's response in a reduced basis): 13 min on 16 vCPUs (AMD EPYC).", "pydefect, finite-size charge corrections, 30 runs: 3 to 5 s each on 4 vCPUs (AMD EPYC), summing to 1.7 min.", "Its runs, timed or not, include those on the perfect crystal, and any on an element, but not those behind its hull of competing phases."]}}